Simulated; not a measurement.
{"formula": "Cs2FeSnBr6", "space_group": "Immm", "property": "band gap", "method": {"name": "HSE06, without phonons or spin–orbit coupling, but for the values that name the coupling", "program": "dft", "known_error": "In our tests on 44 magnetic insulators of 3d metals, HSE06 missed the measured gap, mostly an edge of absorption, by 0.7 eV on average, and was usually too wide."}, "notes": ["Whether the gap is direct is judged in the zone of the magnetic cell, which is twice as large as the crystal's primitive cell and folds its bands.", "Excitations within a partly filled d shell can absorb light far below this gap.", "That is with the moments along c, and is only an estimate, since a magnet's band edges may be other states in the two methods.", "The remaining notes are on the crystal's structure and ground state.", "r²SCAN+U+rVV10 can choose the wrong magnetic order, or give one to a crystal that really has none.", "With a U, an order of the d orbitals can distort a crystal far more than it really does."], "structure": {"cell": {"a": 7.787, "b": 7.828, "c": 11.092}, "sites": [["Cs", "4i", 0, 0, 0.2495], ["Fe", "2b", 0, 0.5, 0.5], ["Sn", "2d", 0.5, 0, 0.5], ["Br", "4j", 0.5, 0, 0.2387], ["Br", "8n", 0.2632, 0.2374, 0]], "relaxed_in": "r²SCAN+U+rVV10 (U = 2.5 eV on Fe)", "starting_structure": "a calculated one from the Open Quantum Materials Database"}, "values": {"band_gap_eV": 2.63, "gap_type": "indirect", "least_direct_gap_eV": 2.75, "band_gap_with_spin_orbit_eV": 2.59, "sizes_of_the_largest_moments_within_atomic_spheres_μB": {"Fe": 3.61}}, "ground_state": {"method": "r²SCAN+U+rVV10", "program": "dft", "energy_above_hull_meV_per_atom": 22, "band_gap_eV": 2.1, "band_gap_with_spin_orbit_eV": 2.07, "magnetic_order": "antiferromagnetic"}, "notes_on_the_results": {"notes": ["The gap with spin–orbit coupling is HSE06's, less the 0.04 eV that the coupling takes from the gap in r²SCAN+U+rVV10 on this structure.", "The remaining notes are on the crystal's structure and ground state.", "The crystal's structure is within 0.1 Å of space group Fm-3m.", "The crystal's relaxation began in space group Fm-3m with 10 atoms in the primitive cell, and didn't keep that symmetry."]}, "run_times": {"this_property": ["HSE06 single point with band energies (20 atoms, 15 k-points, bands at 7 k-points, spin-polarised): 65 s on 32 vCPUs (Intel Xeon)."]}}